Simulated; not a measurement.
{"formula": "CaMn2F10", "space_group": "C2", "property": "electronic permittivity and Born charges", "method": {"name": "HSE06 perturbation theory, with the ions held, on the structure from r²SCAN+U (U = 1.7 eV on Mn), in its magnetic order", "program": "dft", "known_error": "In our tests of HSE06 on 15 magnetic insulators, beside four in which it gave no value or didn't finish, the electronic permittivity was typically 6% from the measured one, and no crystal's mean error was much over 10%, except in two compounds of Eu, whose values were 20 and 51% too high."}, "notes": ["The indices and the reflectance, at normal incidence, hold well below the gap and above the vibrations, and the polarisability is by Clausius and Mossotti's relation. A single permittivity is a mean over directions, and the single index and the reflectance follow from the mean electronic permittivity. The principal indices are listed lowest first, and the birefringence is their spread.", "Tensors have x along a and y in the plane of a and b, and a Born tensor is that of the atom at its site's listed position, with a row for each direction of the field. An element's sites are numbered in the structure's order.", "The remaining notes are on the crystal's structure and ground state.", "In our tests on five chlorides and bromides, the gap in r²SCAN with a U was up to 1.5 eV too narrow. We have tested no fluoride, whose gap may be several eV too narrow.", "r²SCAN+U can choose the wrong magnetic order, or give one to a crystal that really has none."], "caution": "Some of these results are doubtful; see the notes after them.", "structure": {"cell": {"a": 8.849, "b": 6.466, "c": 7.251, "beta": 115.26}, "sites": [["Ca", "2a", 0, 0, 0], ["Mn", "4c", 0.0044, 0.462, 0.2548], ["F", "2a", 0, 0.3879, 0], ["F", "2b", 0, 0.5321, 0.5], ["F", "4c", 0.0241, 0.1902, 0.7284], ["F", "4c", 0.0261, 0.7312, 0.2094], ["F", "4c", 0.219, 0.4306, 0.3701], ["F", "4c", 0.2219, 0.4958, 0.8725]], "relaxed_in": "r²SCAN+U (U = 1.7 eV on Mn)", "starting_structure": "a calculated one from the Materials Project"}, "values": {"electronic_permittivity": 2.31, "refractive_index": 1.52, "principal_refractive_indices": [1.515, 1.516, 1.53], "birefringence": 0.015, "reflectance_below_the_gap": 0.043, "electronic_polarisability_Å3_per_formula_unit": 13.6, "electronic_permittivity_tensor": [[2.3, 0, -0.02], [0, 2.3, 0], [-0.02, 0, 2.33]], "born_charges_e": [{"site": "Ca", "mean": 2.68, "tensor": [[2.74, 0, 0.19], [0, 3.07, 0], [0.26, 0, 2.25]]}, {"site": "Mn", "mean": 3.85, "tensor": [[3.72, -0.19, -0.36], [0.09, 3.5, -0.08], [-0.38, 0.41, 4.34]]}, {"site": "F1", "mean": -1.21, "tensor": [[-0.73, 0, 0.96], [0, -0.54, 0], [0.92, 0, -2.36]]}, {"site": "F2", "mean": -1.25, "tensor": [[-0.84, 0, 1.14], [0, -0.28, 0], [1.15, 0, -2.64]]}, {"site": "F3", "mean": -0.95, "tensor": [[-0.52, 0.13, 0.1], [0.02, -1.68, 0.24], [0.12, 0.08, -0.66]]}, {"site": "F4", "mean": -1.09, "tensor": [[-0.56, -0.34, 0.15], [-0.31, -2.0, 0.47], [0.12, 0.38, -0.72]]}, {"site": "F5", "mean": -0.77, "tensor": [[-1.23, 0.14, -0.36], [0.08, -0.4, 0.03], [-0.38, 0.03, -0.69]]}, {"site": "F6", "mean": -1.14, "tensor": [[-2.0, -0.18, -0.66], [-0.14, -0.54, -0.08], [-0.65, -0.05, -0.89]]}]}, "ground_state": {"method": "r²SCAN+U", "program": "dft", "energy_above_hull_meV_per_atom": 52, "magnetic_order": "antiferromagnetic", "kind_of_order_is_decided_in_this_method": false}, "notes_on_the_results": {"notes": ["The structure's stability wasn't tested in HSE06. In r²SCAN+U a vibration at Γ is imaginary, at 48i cm⁻¹.", "The remaining notes are on the crystal's structure and ground state.", "The crystal lies 52 meV per atom above another structure of this formula, one built by analogy with a form of CaFe₂F₁₀, in space group Pban.", "The magnetic order is undecided, since the lowest states are too close to rank with confidence.", "The gap depends on the order: in r²SCAN+U and on the same k-points, another state, with a net moment of 6.0 μB per formula unit, has a gap that is 0.60 eV narrower."]}, "run_times": {"this_property": ["HSE06 single point (13 atoms, 30 k-points, spin-polarised): 25 s on 16 vCPUs (AMD EPYC).", "HSE06 DFPT permittivity and Born charges with their ground state (13 atoms, 30 k-points, further k-points of its own for the field's response, spin-polarised): 4.3 min on 32 vCPUs (Intel Xeon).", "Together these used 2.4 vCPU-hours."]}}